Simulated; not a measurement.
{"formula": "CrTiTe4", "space_group": "C2/m", "property": "magnetocrystalline anisotropy and orbital moments", "method": {"name": "r²SCAN with spin–orbit coupling, in the projected form, by second variation, summed by tetrahedra", "program": "dft", "known_error": "On 20 ferromagnetic metals in our tests, given their measured structures and orders, it had the measured easy direction for 16 and the anisotropy constant within a factor of two for 10, but another order can reverse its sign. r²SCAN has no unique form for spins that can tilt. On 60 random magnets with small cells, in the DFT code but with smearing, older PAW data and coarser k-meshes, the spin–orbit part in its multicollinear form, which we trust less, differed from the projected form's by a median of 21%, and had the other sign for 6. In the projected form, second variation came within 10% of self-consistent runs for 56 of the 58 of those that had both."}, "notes": ["The anisotropy is for 0 K, and includes the dipolar energy. We haven't tested the orbital moments against measurements.", "An element's sites are numbered as they come in the structure.", "The remaining notes are on the crystal's structure and ground state.", "r²SCAN+rVV10 can give a metal moments that are too large, or that the real one lacks, and can choose the wrong order."], "caution": "Some of these results are doubtful; see the notes after them.", "structure": {"cell": {"a": 14.469, "b": 3.809, "c": 6.501, "beta": 116.09}, "sites": [["Cr", "2a", 0, 0, 0], ["Ti", "2d", 0, 0.5, 0.5], ["Te", "4i", 0.1283, 0, 0.457], ["Te", "4i", 0.3741, 0, 0.0374]], "relaxed_in": "r²SCAN+rVV10", "starting_structure": "a calculated one from the Alexandria database"}, "values": {"anisotropy_constant_MJ_per_m3": 0.055, "anisotropy_energy_meV_per_magnetic_atom": 0.055, "hard_axis": "[0.39 0 1]", "direction_is_clear_of_the_k_point_error": false, "spin_magnetisation_T": 0.19, "orbital_moments_μB": {"spins along b": {"Cr": 0.031, "Ti": 0.011, "Te1": 0.01, "Te2": 0.014}, "spins along [−0.63 0 1]": {"Cr": 0.035, "Ti": 0.01, "Te1": 0.007, "Te2": 0.014}}}, "ground_state": {"method": "r²SCAN+rVV10", "program": "dft", "energy_above_hull_meV_per_atom": 14, "magnetic_order": "ferromagnetic", "kind_of_order_is_decided_in_this_method": false}, "notes_on_the_results": {"notes": ["Spin–orbit coupling is added to the collinear state by second variation. In r²SCAN the spin moments within atomic spheres are Cr 2.96, Ti 0.06, Te1 −0.07, Te2 −0.10 μB.", "The easiest direction comes out as b. Spins along [−0.63 0 1] cost 0.055 meV per magnetic atom more, and along [0.39 0 1], the hardest, 1.857. The barrier between the first two is K = 0.055 MJ/m³, to within about 0.106 from the k-points and how they are summed. K is too near its error, so which direction is easier isn't settled.", "In meV per magnetic atom, the energy along [−0.63 0 1] less that along b is made of +0.017 from spin–orbit coupling in second variation with smearing, +0.014 from removing the smearing and +0.023 from the dipolar fields between the atoms (without a sample's shape). Half the change in each element's spin–orbit energy is Cr +0.024, Ti +0.011, Te −0.062. That splits what two elements cause together equally between them, and would add up to the first part if second order were exact. Here the shares add up to −0.027, which is far from it, so they are at best a rough guide to which element causes the anisotropy.", "Orbital moments are means over a site's atoms, projected on orthogonalised (Löwdin) atomic orbitals, in second variation, and positive where parallel to the atom's spin.", "The anisotropy field 2|K|/M would be 0.71 T and the hardness 1.35, but no field, magnetic hardness or energy product is given as a value, since K's sign isn't settled.", "The elements' parts nearly cancel, so second variation may be far off a self-consistent result.", "The dipolar part is summed over the spin density of the run without spin–orbit coupling. It leaves out each atom's field on itself, taking an atom to be all the points that lie nearest to it.", "In its projected form, r²SCAN sees the spin density only along the direction that is being tested, so a tilt of the spins away from that direction has no exchange field.", "The finest k-mesh has 7,776 points. The directions' energies are summed on it by tetrahedra, which have no smearing but converge more slowly with the k-mesh. The density, the spin and orbital moments and the elements' shares have a Gaussian smearing of 0.1 eV. The PAW data and the cutoff, of 528 eV, are the defaults of the DFT code.", "The remaining notes are on the crystal's structure and ground state.", "The magnetic order is undecided, since the lowest states are too close to rank with confidence."]}, "run_times": {"this_property": ["r²SCAN single point (6 atoms, 288 k-points, spin-polarised): 38 s on 4 vCPUs (Intel Xeon).", "NumPy and SciPy, dipolar sum over the spin density: 6 s on 4 vCPUs (Intel Xeon).", "r²SCAN single point with force-theorem magnetic anisotropy, continued from the converged state, 2 runs (6 atoms, 288 k-points, spin-polarised): 5.0 min (2,304-point k-mesh for the non-self-consistent bands) and 11 min (7,776-point k-mesh for the non-self-consistent bands) on 4 vCPUs (Intel Xeon).", "Together these used 68 vCPU-minutes."]}}